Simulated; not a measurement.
{"formula": "PbO2", "space_group": "Pbcn", "property": "point defect", "of": {"defect": "interstitial Pb"}, "method": {"name": "r²SCAN supercell at one k-point, searched from several starting structures in PBEsol, corrected for its size, and set against HSE06's band edges", "program": "VASP 6.6.1, with our DFT code for the band edges and the permittivity, and pydefect 0.10.1 for the correction", "known_error": "This sort of defect wasn't checked systematically, but donors' levels deeper than 0.1 eV were 0.4 eV from measured ones on average, and anion vacancies' 0.6 eV; formation energies were 0.5 eV off for Schottky and Frenkel pairs, nearly all in halides, and a like calculation of neutral oxygen vacancies was 0.8 eV off; those tests had no host whose gap r²SCAN closes."}, "notes": ["Charges from +4 to 0 were calculated, in a supercell of 48 atoms whose images lie 9.5 Å apart. There, at one mean-value k-point, away from Γ, VASP relaxed eleven defect structures with PBEsol, and then, with r²SCAN, the best at each charge that the defect held. A relaxation stops, often at its first step in the second functional, once it is predicted to gain under 4 meV more in the first or 8 meV in the second, and that gain is counted. One that runs out of steps may have up to 50 meV left. The size correction (after Kumagai and Oba) uses a static permittivity of 18 to 23 by axis, from our DFT code's perturbation theory with r²SCAN. That functional gives this crystal next to no gap, so the permittivity is a rough one, from a coarse k-mesh that avoids the points of high symmetry, and with the response to a field in HSE06.", "Only the nearest neighbours are listed, so longer bonds may be left out.", "The values leave out spin–orbit coupling."], "caution": "Some of these results are doubtful; see the notes after them.", "structure": {"cell": {"a": 5.044, "b": 5.949, "c": 5.479}, "sites": [["Pb", "4c", 0, 0.179, 0.25], ["O", "8d", 0.2325, 0.0958, 0.5722]], "relaxed_in": "r²SCAN", "starting_structure": "a measured one from the Crystallography Open Database"}, "values": {"stable_charges": null, "transition_levels": null, "formation_energy_with_fermi_level_at_valence_band_top_eV": null, "formation_energy_with_fermi_level_in_mid_gap_eV": null}, "ground_state": {"method": "r²SCAN", "program": "our DFT code", "energy_above_hull_meV_per_atom": 0, "magnetic_order": "none"}, "notes_on_the_results": {"notes": ["The band edges are HSE06's, by our DFT code, 0.2 eV apart. Aligned by the mean electrostatic potential, HSE06's valence-band top lies 0.69 eV below r²SCAN's, and its conduction-band bottom 0.46 eV below r²SCAN's, whose bands overlap by 0.03 eV with the supercell's settings. Since its bands meet or nearly do, r²SCAN's edges needn't be the same states as HSE06's, so whatever rests on them is rough. Unless it is said below, a deep level stays put while those edges move, so its depth changes by that edge's shift.", "The defect's levels aren't settled, since at a charge of 0 the whole cell rearranged. Started from the same rearrangement, the perfect supercell gains nothing that matters in PBEsol, so the rearrangement is the defect's own, and reaches too far for this cell.", "The study goes on without counting those runs of the defect, so none of the numbers below is settled. That leaves no calculated state at a charge of 0, though one there may be stable. It may lie far lower, so any formation energy below may be far too high, and any charge beyond those that were calculated is a guess. As the Fermi level rises through the gap, the defect's charge goes from +1 to 0. (+1/0) isn't settled: at a charge of +1, a further electron may well be held like the one before it, but this method can't show by how much. It isn't known whether the defect can turn negative.", "At a charge of +4, it has 6 O at 2.13 to 2.16 Å.", "Formation energy, not settled: −4.02 eV or less with the Fermi level in mid-gap (−4.10 eV or less at the valence-band top and −4.02 eV or less at the conduction-band bottom), with a chemical potential, counted from the element at 0 K, of −2.39 eV for Pb, in equilibrium with solid Pb₃O₄ from the Materials Project. By these energies the crystal can't form from O₂ at 1000 K and 1 bar (−1.10 eV for O), so the growth that needs the least of that gas is taken, whether or not it is the best. Where the energy is below zero, the defect would form until it had moved the Fermi level.", "At a charge of 0 at least one starting structure didn't settle, or rearranged the whole cell, and is left out.", "Another form of this crystal is 2 meV per atom lower, so this one may be unstable to a distortion that this supercell can't hold.", "The remaining notes are on the crystal's structure and ground state.", "The ground state's bands, in r²SCAN, touch or overlap only slightly, and that functional can close a real gap."]}, "run_times": {"this_property": ["Our DFT code, r²SCAN single point (12 atoms, 54 k-points): 4 s on 4 vCPUs (AMD EPYC 9R45).", "Our DFT code, HSE06 single point with band energies, 3 runs (12 atoms, 108 k-points, bands at 4 k-points): 75 to 94 s each on 16 vCPUs (AMD EPYC), summing to 4.3 min.", "Our DFT code, r²SCAN single point with band energies (12 atoms, 108 k-points, bands at 4 k-points): 5 s on 4 vCPUs (AMD EPYC 9R45).", "Our DFT code, r²SCAN DFPT permittivity and Born charges with their ground state, stopped by an error (12 atoms, 54 k-points): 2.1 min on 16 vCPUs (AMD EPYC).", "Our DFT code, HSE06 DFPT permittivity and Born charges with their ground state (12 atoms, 54 k-points): 6.7 min on 16 vCPUs (Intel Xeon 6975P-C).", "Our DFT code, r²SCAN DFPT Γ-point phonons with their ground state (12 atoms, 54 k-points): 12 min on 16 vCPUs (Intel Xeon).", "pydefect, finite-size charge corrections, 9 runs: 2 s each on 4 vCPUs (AMD EPYC), summing to 18 s.", "Its runs, timed or not, include those on the perfect crystal, and any on an element, but not those behind its hull of competing phases."]}}